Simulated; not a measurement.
{"formula": "Li3AgCl4", "space_group": "Pmn2_1", "property": "electric field gradients and quadrupole couplings", "method": {"name": "r²SCAN", "program": "dft", "known_error": "In our tests on 74 crystals, 83 quadrupole couplings of various elements lay typically 10% from the measured ones, and within 25% four times in five, though small ones can be far off."}, "notes": ["The gradients are for atoms at rest. Vzz is the tensor's principal value of largest size. A coupling is the size of eQVzz/h, for the isotope's tabulated quadrupole moment Q (Stone, IAEA, INDC(NDS)-0833, 2021). A site's number counts its element's sites in the structure's order.", "The remaining notes are on the crystal's structure and ground state.", "r²SCAN puts Cu's and Ag's filled d levels too high, so such a compound's gap is typically 1 to 2 eV too narrow, and can close."], "structure": {"cell": {"a": 7.956, "b": 6.863, "c": 6.401}, "sites": [["Li", "2a", 0, 0.1737, 0], ["Li", "4b", 0.2488, 0.6654, 0.0018], ["Ag", "2a", 0, 0.8348, 0.4991], ["Cl", "2a", 0, 0.1927, 0.6309], ["Cl", "2a", 0, 0.8396, 0.0925], ["Cl", "4b", 0.2341, 0.3435, 0.1326]], "relaxed_in": "r²SCAN", "starting_structure": "a calculated one from the Alexandria database"}, "values": {"sites": {"Li1": {"Vzz_1e21_V_per_m2": -0.021, "asymmetry": 0.22, "isotope": "7Li", "quadrupole_coupling_size_MHz": 0.02, "highest_NQR_line_MHz": 0.01}, "Li2": {"Vzz_1e21_V_per_m2": 0.015, "asymmetry": 0.74, "isotope": "7Li", "quadrupole_coupling_size_MHz": 0.014, "highest_NQR_line_MHz": 0.008}, "Ag": {"Vzz_1e21_V_per_m2": 0.3, "asymmetry": 0.48}, "Cl1": {"Vzz_1e21_V_per_m2": 3.08, "asymmetry": 0.26, "Vzz_axis": "towards a neighbouring Ag", "isotope": "35Cl", "quadrupole_coupling_size_MHz": 6.08, "highest_NQR_line_MHz": 3.08}, "Cl2": {"Vzz_1e21_V_per_m2": 3.05, "asymmetry": 0.1, "Vzz_axis": "along c (towards a neighbouring Ag)", "isotope": "35Cl", "quadrupole_coupling_size_MHz": 6.03, "highest_NQR_line_MHz": 3.02}, "Cl3": {"Vzz_1e21_V_per_m2": 3.3, "asymmetry": 0.04, "Vzz_axis": "towards a neighbouring Ag", "isotope": "35Cl", "quadrupole_coupling_size_MHz": 6.51, "highest_NQR_line_MHz": 3.26}}}, "ground_state": {"method": "r²SCAN", "program": "dft", "energy_above_hull_meV_per_atom": 12, "magnetic_order": "none"}, "notes_on_the_results": {"notes": ["By Löwdin's projections, Cl1's p orbital along the axis of Vzz holds 1.89 electrons, and the two across it 1.93 each on average; Cl2's p orbital along the axis of Vzz holds 1.89 electrons, and the two across it 1.93 each on average; Cl3's p orbital along the axis of Vzz holds 1.89 electrons, and the two across it 1.93 each on average. These counts move charge from anions to cations, so they compare only between sites with like neighbours, and to about 0.03 electron. In our tests an imbalance of under 0.2 electron followed the gradient poorly."]}, "run_times": {"this_property": ["r²SCAN single point with electric field gradients (16 atoms, 120 k-points): 32 s on 4 vCPUs (Intel Xeon).", "r²SCAN single point (16 atoms, 120 k-points): 47 s on 4 vCPUs (Intel Xeon).", "Together these used 5.3 vCPU-minutes."]}}